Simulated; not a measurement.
{"formula": "SrFe4O8", "space_group": "P-1", "property": "magnetic ordering temperature, exchange couplings and magnons", "method": {"name": "r²SCAN linear response, with a classical Monte Carlo", "program": "The DFT code and UppASD 6.0.2"}, "notes": ["These values belong to the calculated collinear order, which may well not be the real one, and another order would have others.", "The spins are turned slightly, with all the electrons free to relax, and the energy is mapped on E = −Σ J e·e over pairs of unit vectors, so a positive J favours parallel spins.", "The response leaves out the U with which the crystal was relaxed.", "The model leaves out anisotropy, which can hold a collinear order against a small gain.", "The Curie–Weiss temperature is much rougher than an ordering temperature, and can have the wrong sign where couplings compete.", "A coupling's neighbours are the number of such pairs that an atom of its first site has, on average.", "An element's sites are numbered as they come in the structure.", "The remaining notes are on the crystal's structure and ground state.", "In our tests on oxides, the gap in r²SCAN with a U missed measured ones by 0.5 eV on average, and was about as often too wide as too narrow.", "r²SCAN+U can choose the wrong magnetic order, or give one to a crystal that really has none."], "caution": "Some of these results are doubtful; see the notes after them.", "structure": {"cell": {"a": 5.832, "b": 5.946, "c": 6.798, "alpha": 65.11, "beta": 65.23, "gamma": 60.85}, "sites": [["Sr", "1a", 0, 0, 0], ["Fe", "1b", 0, 0, 0.5], ["Fe", "1f", 0.5, 0, 0.5], ["Fe", "1g", 0, 0.5, 0.5], ["Fe", "1h", 0.5, 0.5, 0.5], ["O", "2i", 0.2136, 0.1979, 0.3297], ["O", "2i", 0.2157, 0.7014, 0.3244], ["O", "2i", 0.2602, 0.2821, 0.6695], ["O", "2i", 0.2621, 0.7851, 0.6711]], "relaxed_in": "r²SCAN+U (U = 2.5 eV on Fe)", "starting_structure": "a guess, made by putting other elements into another crystal's structure, and relaxing or resizing it with learned potentials"}, "values": {"curie_temperature_K": null, "mean_field_temperature_K": null, "curie_weiss_temperature_K": -499, "model_keeps_the_order": false, "magnon_bandwidth_meV": null, "mean_spins_with_what_they_induce_μB": {"Fe4": 4.88, "Fe1": 3.75, "Fe2": 4.84, "Fe3": 3.78}, "chief_couplings": [{"pair": "Fe4–Fe3", "distance_Å": 2.92, "neighbours": 2, "spins": "opposed", "J_meV": -20.6}, {"pair": "Fe1–Fe2", "distance_Å": 2.92, "neighbours": 2, "spins": "opposed", "J_meV": -31.1}, {"pair": "Fe4–Fe2", "distance_Å": 2.97, "neighbours": 2, "spins": "opposed", "J_meV": -5.4}, {"pair": "Fe1–Fe3", "distance_Å": 2.97, "neighbours": 2, "spins": "opposed", "J_meV": -35.7}, {"pair": "Fe4–Fe1", "distance_Å": 2.98, "neighbours": 2, "spins": "parallel", "J_meV": -8.6}, {"pair": "Fe2–Fe3", "distance_Å": 2.98, "neighbours": 2, "spins": "parallel", "J_meV": -27.7}, {"pair": "Fe4–Fe4", "distance_Å": 9.06, "neighbours": 2, "spins": "parallel", "J_meV": -0.26}, {"pair": "Fe3–Fe3", "distance_Å": 5.96, "neighbours": 2, "spins": "parallel", "J_meV": 5.2}]}, "ground_state": {"method": "r²SCAN+U", "program": "dft", "energy_above_hull_meV_per_atom": 126, "magnetic_order": "ferrimagnetic", "kind_of_order_is_decided_in_this_method": null}, "notes_on_the_results": {"notes": ["In this calculation it is an insulator, with a gap of 0.49 eV. That is judged on a k-mesh, between whose points so narrow a gap may close. The moments on O1 (0.15 μB) and O2 (0.15 μB) count as induced, and not as spins. Induced moments are by Hirshfeld's partitioning.", "All of one atom's couplings add up to: Fe4 +31.3, Fe1 +134, Fe2 +10.3, Fe3 +80.3 meV. In such a sum each counts as positive where it favours this order. The model fades them out between 7 and 14 Å, and each sum is of the faded ones, though the chief couplings are given whole. In the model, parallel spins lie 100 meV per spin above this order, with the structure held.", "Cooled in UppASD, the model ends in a spiral or canted state, 2.5 meV per spin below this order. That gain is 7.3% of the cooled state's energy. In that state the Fe1–Fe3 pairs at 2.97 Å that are opposed in this order have a mean cosine of −0.57, and the Fe2–Fe3 pairs at 2.98 Å that are parallel in this order have a mean cosine of −0.10.", "In a classical Monte Carlo (UppASD) the cooled state orders at 119 K, against 364 K in mean field. Since that state isn't the collinear order that was calculated, neither of its temperatures is given as a value. Couplings from small turns may not hold so far from the calculated order, so they suggest only that turning some spins would lower it. In one direction its order has next to no stiffness, since its layers or chains are hardly coupled or since couplings cancel, and a lone layer or chain of such spins never quite orders. So the Monte Carlo's figure is only an estimate: the temperature at which the order spreads across the finite sample that was simulated, or across one of its layers. Whether and where the real crystal orders would depend on its anisotropy and on quantum fluctuations, which are left out.", "The response is on a k-mesh of 180 points, with a smearing of 0.05 eV.", "With the same couplings, quantum spins that all had one S would have mean-field and Curie–Weiss temperatures (S + 1)/S times as large as these classical ones. But the model's moments differ in size, and if the real spins do too, no such factor holds.", "For Cr, Mn, Fe and Ni, r²SCAN's couplings are usually too strong (judging by Alaei et al., arXiv:2504.15764). Classical spins order too low, which partly hides that in the temperature.", "The remaining notes are on the crystal's structure and ground state.", "Whether the kind of order is decided isn't given, since it didn't pass our checks.", "The crystal's relaxation began in space group R-3m with 13 atoms in the primitive cell, and didn't keep that symmetry.", "Its opposed Fe moments are equal, as in an antiferromagnet, and it counts as ferrimagnetic only because no symmetry relates their sites.", "The pattern of the opposed spins is in doubt, since the order that was lowest in rougher runs seems to lack a change of structure by which the ground state gained."]}, "run_times": {"this_property": ["r²SCAN single point (13 atoms, 80 k-points, spin-polarised, light settings): 11 s on 16 vCPUs (AMD EPYC).", "r²SCAN single point with exchange couplings (13 atoms, 180 k-points, spin-polarised): 2.7 min on 16 vCPUs (Intel Xeon).", "UppASD, classical Heisenberg Monte Carlo temperature scan with the model's ground state (4 spins and 536 couplings per cell, supercells of some thousands of spins): 8.1 min on 2 vCPUs (AMD EPYC).", "Together these used 62 vCPU-minutes."]}}